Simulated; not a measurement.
{"material": "amorphous Zr₇₁Hf₂₁P₈", "family": "amorphous metals", "design": {"base": "Zr", "second": "P", "second_percent": 8, "third": "Hf", "third_percent": 21, "fourth": null, "fourth_percent": 0}, "nominal_atomic_percent": {"Hf": 21.0, "P": 8.0, "Zr": 71.0}, "method": "One cell of this glass, which learned potentials quenched from the melt and DFT then relaxed. One cell's values scatter about the glass's. So fast a quench leaves more disorder than a real glass has, and the composition may really crystallise or unmix. VASP then calculated the cells in r²SCAN at one k-point, without spin. A cell counts as relaxed if no force is over 0.15 eV/Å. For the moduli, our DFT code relaxed the atoms of this cell further, to a tolerance of 0.01 eV/Å, in r²SCAN at one k-point, at VASP's volume and with spin treated as in VASP. No atom moved by more than 0.08 Å. Our DFT code then relaxed the atoms again under each of six strains, at ±1%. A cell gives no moduli if an atom then moves by over 0.15 Å. One k-point is coarse for a metal, so a finer mesh could move the moduli either way. The moduli are Voigt's averages, an upper bound. Neighbours are counted within the mean of their solid-angle shells (but within 0.4 Å of the sum of their covalent radii for a pair of B or P with B, Si, P or Ge), and their means are over the atoms. The mean bond length averages each kind of bond's median. The formation energy is from the elements' crystals and molecules, whose runs had their own cutoff and k-meshes, with no correction.", "check_against_measurements": {"summary": "Against measurements on amorphous metals, this method's mean error, and its root-mean-square error in a change, were: density 3% high and 9% (31 cases); Young's modulus 9% low and 17% (58 cases, and 2 with no value). Over amorphous materials of all sorts, they were 1% high and 2% for 50 bond lengths, and 1% high and 13% for 53 coordination numbers. No formation energy or thermal conductivity was compared. Magnetisations were compared almost only for alloys rich in Fe, Co and Ni. The spins start parallel, so a dilute alloy can keep a moment here and really be no ferromagnet, as Co₄₅Y₅₅ did, with 0.12 T. Moduli for which DFT relaxed the atoms under strain, as here, weren't compared with measurements. In those that were, a learned potential proposed how the atoms shift, which relaxes them less fully, and so gives stiffer values. So this record's method is probably further below measured moduli, on average, than that comparison shows.", "properties": {"density": {"bar": "missed, with an error in a change of 9%, against a bar of 5.5% and 80% for predicting no change", "least_change_taken_as_resolved": "10%"}, "Young's modulus": {"bar": "unchecked", "least_change_taken_as_resolved": "22%"}}}, "atoms_in_the_cell": {"Hf": 21, "P": 8, "Zr": 71}, "density_g_per_cm3": 7.863, "youngs_modulus_gpa": 73.912, "mean_coordination": 12.02, "mean_bond_length_angstrom": 3.148, "formation_energy_ev_per_atom": -0.153, "bulk_modulus_gpa": 98.493, "shear_modulus_gpa": 26.878, "failures": [], "structure_from_the_learned_potential": {"cubic_cell_side_angstrom": 13.036, "positions_angstrom": {"Hf": [[4.565, 8.53, 3.377], [1.989, 9.612, 5.176], [9.802, 8.896, 11.356], [2.34, 4.021, 11.929], [10.994, 6.161, 12.611], [5.78, 8.156, 0.499], [0.992, 1.274, 12.233], [12.371, 3.591, 0.873], [7.081, 2.469, 10.916], [11.963, 9.465, 5.135], [1.496, 7.72, 2.927], [7.715, 12.564, 2.225], [4.699, 9.121, 6.382], [2.589, 2.755, 1.477], [9.055, 10.343, 8.848], [0.976, 6.318, 0.186], [5.025, 11.065, 1.606], [1.105, 7.951, 7.559], [10.696, 8.018, 7.346], [3.402, 12.069, 4.386], [6.966, 5.281, 8.988]], "P": [[6.838, 8.402, 4.856], [2.394, 0.03, 9.908], [0.266, 10.627, 7.096], [11.865, 2.407, 8.962], [10.246, 9.252, 3.168], [11.216, 1.064, 4.821], [2.694, 10.188, 2.662], [4.708, 11.896, 6.832]], "Zr": [[7.197, 2.501, 7.791], [2.345, 12.541, 1.335], [7.435, 12.384, 7.336], [12.186, 12.697, 0.797], [10.038, 2.366, 6.918], [4.255, 3.585, 7.06], [10.984, 11.681, 11.102], [2.569, 2.084, 4.508], [12.96, 12.89, 8.837], [1.05, 4.726, 3.195], [3.164, 6.6, 5.288], [5.459, 1.254, 5.602], [11.344, 3.842, 4.668], [7.586, 8.009, 7.539], [4.689, 4.023, 3.789], [5.247, 3.771, 0.156], [1.11, 11.24, 11.48], [1.607, 2.584, 9.297], [6.77, 8.147, 10.561], [9.611, 3.706, 9.752], [9.613, 6.579, 9.772], [2.732, 9.059, 0.325], [1.506, 4.541, 6.363], [9.658, 0.605, 9.203], [11.344, 1.693, 11.52], [0.14, 1.461, 2.945], [10.166, 10.581, 0.857], [2.592, 0.622, 7.087], [12.507, 8.988, 12.817], [12.13, 4.908, 7.938], [12.54, 4.299, 10.93], [12.183, 9.817, 9.337], [4.436, 6.918, 8.318], [2.604, 10.875, 8.291], [3.701, 6.035, 1.62], [10.135, 1.8, 2.317], [4.903, 0.649, 8.943], [3.769, 1.407, 11.847], [6.235, 11.218, 4.659], [4.549, 3.859, 10.018], [7.341, 5.719, 12.16], [5.675, 10.319, 8.89], [9.041, 0.397, 12.656], [7.214, 12.391, 10.342], [0.403, 12.339, 5.115], [9.32, 5.324, 6.956], [2.028, 5.574, 9.294], [0.083, 10.398, 2.501], [7.785, 3.793, 4.839], [6.16, 0.48, 13.003], [6.745, 6.185, 2.708], [7.404, 10.623, 12.612], [9.295, 7.151, 4.525], [0.004, 1.997, 6.508], [4.915, 0.993, 2.633], [7.613, 9.553, 2.609], [12.609, 6.589, 5.25], [2.703, 8.731, 10.269], [11.793, 7.163, 2.371], [8.983, 7.649, 1.042], [9.24, 3.57, 12.838], [9.74, 4.928, 2.366], [10.578, 11.906, 3.524], [4.247, 11.232, 11.426], [8.448, 0.692, 4.873], [8.907, 10.126, 5.549], [12.903, 7.239, 10.444], [10.829, 12.04, 6.738], [4.187, 6.489, 11.532], [7.308, 2.717, 2.082], [6.11, 6.027, 5.895]]}}, "structure_relaxed_by_dft": {"cubic_cell_side_angstrom": 13.029, "positions_angstrom": {"Hf": [[4.588, 8.48, 3.324], [1.874, 9.551, 5.142], [10.038, 8.81, 11.397], [2.456, 3.968, 11.745], [11.107, 6.02, 12.666], [5.763, 8.204, 0.546], [0.983, 1.248, 12.172], [12.303, 3.406, 0.832], [7.083, 2.325, 10.832], [11.866, 9.552, 5.282], [1.574, 7.651, 2.866], [7.765, 12.601, 2.267], [4.713, 9.21, 6.223], [2.579, 2.762, 1.364], [9.013, 10.31, 8.97], [1.098, 6.246, 0.068], [5.05, 11.076, 1.487], [1.151, 8.032, 7.561], [10.578, 8.023, 7.418], [3.466, 11.908, 4.441], [6.845, 5.411, 9.318]], "P": [[6.866, 8.306, 4.813], [2.377, 12.977, 9.873], [0.261, 10.729, 7.143], [11.815, 2.432, 8.914], [10.266, 9.24, 3.222], [11.174, 1.088, 4.894], [2.721, 10.158, 2.641], [4.759, 11.912, 6.798]], "Zr": [[7.028, 2.682, 7.803], [2.343, 12.563, 1.379], [7.47, 12.471, 7.407], [12.194, 12.786, 0.893], [9.942, 2.376, 6.963], [4.034, 3.639, 6.882], [11.043, 11.697, 11.151], [2.612, 1.93, 4.428], [12.941, 12.933, 8.829], [0.977, 4.775, 2.958], [3.159, 6.671, 5.289], [5.442, 1.286, 5.58], [11.37, 3.94, 4.76], [7.507, 8.006, 7.509], [4.537, 4.089, 3.834], [5.213, 3.855, 12.935], [1.089, 11.23, 11.493], [1.664, 2.512, 9.258], [6.983, 8.303, 10.615], [9.569, 3.75, 9.698], [9.539, 6.592, 9.857], [2.795, 8.962, 0.344], [1.39, 4.526, 5.983], [9.602, 0.61, 9.291], [11.386, 1.622, 11.452], [0.137, 1.583, 3.02], [10.3, 10.583, 0.922], [2.617, 0.613, 7.081], [12.616, 8.918, 12.824], [12.058, 4.905, 7.854], [12.595, 4.202, 10.934], [12.204, 9.791, 9.314], [4.343, 7.252, 8.308], [2.648, 10.803, 8.226], [3.8, 6.029, 1.534], [10.068, 1.807, 2.421], [4.874, 0.533, 8.969], [3.75, 1.208, 11.841], [6.302, 11.286, 4.621], [4.576, 3.716, 9.833], [7.402, 5.859, 12.325], [5.714, 10.274, 8.767], [9.091, 0.38, 12.655], [7.031, 12.216, 10.516], [0.375, 12.362, 5.12], [9.196, 5.294, 7.001], [2.071, 5.507, 9.044], [0.075, 10.381, 2.576], [7.671, 3.835, 4.81], [6.224, 0.66, 0.08], [6.81, 6.172, 2.743], [7.7, 10.504, 12.688], [9.34, 7.138, 4.586], [0.014, 2.002, 6.535], [4.895, 0.958, 2.664], [7.623, 9.576, 2.606], [12.601, 6.719, 5.257], [2.385, 8.631, 10.319], [11.86, 7.185, 2.317], [9.123, 7.72, 1.099], [9.227, 3.542, 12.796], [9.791, 4.944, 2.392], [10.504, 11.894, 3.627], [4.278, 10.883, 11.417], [8.387, 0.76, 4.923], [8.823, 10.113, 5.633], [12.781, 7.092, 10.378], [10.764, 12.048, 6.828], [4.317, 6.518, 11.378], [7.176, 2.917, 2.052], [6.022, 6.009, 5.991]]}}, "run_times": ["tight r²SCAN relaxation in our DFT code, 6 runs (100 atoms): 54 to 78 s each on 16 vCPUs (AMD EPYC, Intel Xeon).", "r²SCAN relaxations in our DFT code at a strain of each sign, 26 runs (100 atoms): 63 to 181 s each on 16 vCPUs (AMD EPYC, Intel Xeon)."]}